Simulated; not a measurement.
{"formula": "Au2Zn4Ga", "space_group": "C2/m", "property": "Bader charges", "method": {"name": "r²SCAN, with Bader's analysis of the density", "program": "our DFT code", "known_error": "In our tests on over 100 crystals, our DFT code's and VASP's mean charges of an element differed by 0.01 e in the median, and by about 0.3 e at most, in perchlorates, where our DFT code's match a calculation with all the electrons."}, "notes": ["Sites are numbered by element in the order of the structure's list, and are given only where an element's atoms differ by 0.05 e or more.", "A Bader charge is not an oxidation state: in a salt it's usually smaller, and in an alloy it also counts how the atoms share the space.", "Our own script averages the atoms' charges, and gives any maximum of the density on a bond between two like atoms of a non-metal or metalloid to those atoms.", "Electrons between the atoms, as in an electride, count as an atom's unless the density has a maximum there.", "The values leave out spin–orbit coupling."], "structure": {"cell": {"a": 8.464, "b": 3.812, "c": 8.325, "beta": 120.74}, "sites": [["Au", "4i", 0.2871, 0, 0.7473], ["Zn", "4i", 0.0815, 0, 0.3909], ["Zn", "4i", 0.3593, 0, 0.1414], ["Ga", "2a", 0, 0, 0]], "relaxed_in": "r²SCAN", "starting_structure": "a calculated one from the Alexandria database"}, "values": {"mean_charges_e": {"Au": -0.93, "Zn": 0.39, "Ga": 0.3}, "charges_of_unlike_sites_e": {"Zn1": 0.47, "Zn2": 0.31}, "mean_basin_volumes_Å3": {"Au": 22.8, "Zn": 13.9, "Ga": 14.1}}, "ground_state": {"method": "r²SCAN", "program": "our DFT code", "energy_above_hull_meV_per_atom": 55, "magnetic_order": "none"}, "run_times": {"this_property": ["Our DFT code, r²SCAN single point with Bader charges (7 atoms, 882 k-points): 15 s on 16 vCPUs (AMD EPYC)."]}}